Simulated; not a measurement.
{"formula": "Pr3Si2S8I", "space_group": "C2/c", "property": "effective masses", "method": {"name": "r²SCAN without spin–orbit coupling or phonons, as the bare bands' conductivity masses, averaged over each edge's carriers at 300 K", "program": "Our DFT code and BoltzTraP2 26.3.1", "known_error": "We have no test with 4f electrons in the core, and in our tests against HSE06 with spin–orbit coupling, r²SCAN's mean masses were 8% off for the electrons of 12 semiconductors and 13% off for the holes of nine, which were mostly too light."}, "notes": ["A carrier's mass is the harmonic mean over directions.", "The distance to the next band is the least at one k-point, among the states within 0.1 eV of the edge.", "Spin–orbit coupling on its heavy atoms can change the masses markedly.", "Real 4f levels, which are left out, can lie within the gap, and then take the place of a band edge.", "Coordinates of k are in the reciprocal axes of the conventional cell.", "The remaining notes are on the crystal's structure and ground state.", "Pr is calculated as trivalent, with its 4f electrons held in the core, so their moment and levels are left out. Its PAW file is pslibrary's, regenerated with an added f projector that was set by agreement with VASP.", "The gap in r²SCAN is usually too narrow, but the 4f levels that are left out, above all Pr's and Tb's, can really lie inside a wide gap, and make the real one narrower still.", "The ground state's values with spin–orbit coupling are our DFT code's without it, plus the changes that VASP finds in r²SCAN, since our DFT code can't add it with our PAW files that hold 4f electrons in the core."], "values": {"electron_mass_mₑ": 1.7, "electron_masses_by_direction_mₑ": {"along b": 1.6, "along [10−1]": 1.7, "at 20° from [101]": 1.9}, "electron_density_of_states_mass_mₑ": 2.5, "effective_density_of_conduction_states_at_300_K_per_cm3": 9.9e+19, "conduction_bottom_at": "near k = (0.21, 0, 0.45)", "distance_to_the_next_conduction_band_eV": 0.0, "hole_mass_mₑ": 1.4, "hole_masses_by_direction_mₑ": {"at 15° from the normal to the bc plane": 0.68, "at 15° from c": 2.9, "along b": 3.2}, "hole_density_of_states_mass_mₑ": 1.7, "effective_density_of_valence_states_at_300_K_per_cm3": 5.5e+19, "valence_top_at": "Γ", "distance_to_the_next_valence_band_eV": 0.06}, "structure": {"cell": {"a": 16.066, "b": 7.902, "c": 10.925, "beta": 97.8}, "sites": [["Pr", "4e", 0, 0.0963, 0.25], ["Pr", "8f", 0.1981, 0.3778, 0.6818], ["Si", "8f", 0.16, 0.0367, 0.0298], ["S", "8f", 0.0688, 0.1524, 0.5441], ["S", "8f", 0.1455, 0.2435, 0.1471], ["S", "8f", 0.1498, 0.0991, 0.8404], ["S", "8f", 0.2189, 0.4309, 0.4149], ["I", "4e", 0, 0.5129, 0.25]], "relaxed_in": "r²SCAN", "starting_structure": "a measured one from the Crystallography Open Database"}, "ground_state": {"method": "r²SCAN", "program": "our DFT code", "energy_above_hull_meV_per_atom": 0, "magnetic_order_without_4f_moments": "none"}, "run_times": {"this_property": ["Our DFT code, r²SCAN single point with band energies, 6 runs (28 atoms, 18 k-points): from 15 s (bands at 25 k-points) to 64 s (bands at 320 k-points) on 16 vCPUs (AMD EPYC), summing to 4.3 min.", "Our DFT code, r²SCAN single point with band energies (28 atoms, 18 k-points, bands at 1 k-point): 21 s on 4 vCPUs (AMD EPYC).", "BoltzTraP2, band interpolation and Boltzmann transport (28 atoms, 12 bands, 493 irreducible k-points): 11 s on 4 vCPUs (AMD EPYC).", "Together these used 71 vCPU-minutes."]}}